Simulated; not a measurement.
{"formula": "C9H8O4", "space_group": "P-1", "property": "relaxed structure and formation energy", "method": {"name": "r²SCAN+rVV10", "program": "dft", "known_error": "On molecular and organic crystals with hydrogen in our tests, none with a Hubbard U, it put 14 formation energies 0.1 eV per atom below their measured enthalpies, and made volumes 5% too small, on average. Its competing phases and elements may have used any of our builds. Put on one zero, their energies agreed within 0.13 meV per atom in nine of ten, but about one magnetic run in fifty ended in another state."}, "notes": ["The hull is built from a list of measured and predicted phases of these elements, in the same method. Most of those were relaxed by a learned potential and then loosely by DFT, which in a few left the potential's cell as it was.", "The formation energy leaves out zero-point energy, which matters with so much hydrogen.", "The cohesive energy is relative to free atoms, and not to free molecules.", "An organic compound can lie far above the hull and still keep, since its bonds change only over high barriers.", "The groups are judged by their atoms' distances, and leave out bonds to metals.", "A label such as C1 counts that element's sites, in the structure's order.", "The formation energy is relative to graphite, H₂ molecules and O₂ molecules.", "Our list of phases has no other structure of this formula, so none was compared.", "In a crystal of molecules, the gap in r²SCAN+rVV10 was typically 35 to 45% narrower than by G₀W₀ in our tests."], "values": {"formation_energy_eV_per_atom": -0.299, "energy_above_hull_meV_per_atom": 311, "cohesive_energy_eV_per_atom": 5.04, "band_gap_eV": 3.65, "gap_is_direct": true, "least_direct_gap_eV": 3.65, "density_g_per_cm3": 1.51, "volume_Å3_per_atom": 9.43, "magnetic_order": "none", "covalent_groups_of_non_metals_per_formula_unit": {"C9H8O4": 1}, "dimensions_of_bonding": 0, "is_polar": false, "nearest_neighbours_Å": {"C–H": 1.08, "C–O": 1.2}, "neighbours": {"C1": "2 H at 1.08 and 1.09 Å (111° apart), 1 O at 1.46 Å and 1 C at 1.53 Å (O–C–C 105°)", "C2": "2 O at 1.20 and 1.34 Å (123° apart) and 1 C at 1.52 Å", "C3": "1 O at 1.22 Å and 2 C at 1.43 and 1.55 Å", "C4": "1 O at 1.42 Å and 3 C (1 at 1.52, 1 at 1.53 and 1 at 1.55 Å)", "C5": "1 H at 1.08 Å and 2 C at 1.35 and 1.43 Å (C–C–C 107°)", "C6": "1 H at 1.09 Å and 3 C (1 at 1.49 and 2 at 1.53 Å)", "C7": "1 H at 1.08 Å, 1 O at 1.34 Å and 1 C at 1.35 Å (O–C–C 116°)", "C8": "2 H at 1.08 and 1.09 Å (117° apart) and 1 C at 1.33 Å", "C9": "1 H at 1.09 Å and 2 C at 1.33 and 1.49 Å (C–C–C 123°)", "H1, H2, H3, H4, H5, H6, H7 and H8": "1 C at 1.08 to 1.09 Å", "O1 and O3": "1 C at 1.20 to 1.22 Å", "O2 and O4": "2 C at 1.34 to 1.46 Å (107 to 110° apart)"}, "lowest_mixture_of_other_formulas": [{"formula": "H2O", "space_group": "R-3", "share_of_atoms": 0.571, "formation_energy_eV_per_atom": -1.067, "structure_is_from": "the Materials Project"}, {"formula": "C", "share_of_atoms": 0.429}], "energy_above_that_mixture_meV_per_atom": 311}, "measured": ["Measured at 150 K: a = 6.480 Å, b = 7.591 Å, c = 9.370 Å, α = 89.09°, β = 85.42° and γ = 66.74° (Hodgson et al., The Journal of organic chemistry, 2014; COD 4030004). The relaxed volume is 6.2% smaller. In the measured cell, the relaxed fractional coordinates put every atom but H within 0.17 Å of its measured place, and every H within 0.32 Å. A measured place of H is often rough, above all where it was found with X-rays, which hardly see H and put it too near the atom that it is bonded to.", "Measured: volume 10.05 Å³/atom (150 K, diffraction)."], "structure": {"cell": {"a": 6.366, "b": 7.319, "c": 9.21, "alpha": 89.33, "beta": 86.67, "gamma": 67.57}, "sites": [["C", "2i", 0.0313, 0.4101, 0.2411], ["C", "2i", 0.0479, 0.2974, 0.8811], ["C", "2i", 0.1275, 0.7785, 0.3348], ["C", "2i", 0.1748, 0.6567, 0.1918], ["C", "2i", 0.264, 0.8951, 0.3164], ["C", "2i", 0.2595, 0.4323, 0.2121], ["C", "2i", 0.3706, 0.8526, 0.1824], ["C", "2i", 0.3629, 0.7789, 0.7036], ["C", "2i", 0.4252, 0.3483, 0.3267], ["H", "2i", 0.0308, 0.5623, 0.6456], ["H", "2i", 0.0344, 0.2689, 0.204], ["H", "2i", 0.2749, 0.9996, 0.3943], ["H", "2i", 0.244, 0.8373, 0.6193], ["H", "2i", 0.3359, 0.3653, 0.1064], ["H", "2i", 0.3014, 0.8269, 0.8147], ["H", "2i", 0.3647, 0.3949, 0.4384], ["H", "2i", 0.4868, 0.9101, 0.1274], ["O", "2i", 0.0018, 0.2321, 0.565], ["O", "2i", 0.128, 0.4376, 0.8469], ["O", "2i", 0.1453, 0.1575, 0.9554], ["O", "2i", 0.3279, 0.7179, 0.1049]], "relaxed_in": "r²SCAN+rVV10", "before_relaxation": {"source": "a measured one from the Crystallography Open Database", "space_group": "P-1", "cell": {"a": 6.48, "b": 7.591, "c": 9.37, "alpha": 89.09, "beta": 85.42, "gamma": 66.74}, "sites": [["C", "2i", 0.0276, 0.415, 0.2375], ["C", "2i", 0.0581, 0.2967, 0.8761], ["C", "2i", 0.1135, 0.7758, 0.3336], ["C", "2i", 0.1626, 0.6575, 0.193], ["C", "2i", 0.2412, 0.8931, 0.3121], ["C", "2i", 0.2504, 0.4398, 0.2104], ["C", "2i", 0.3464, 0.8527, 0.1806], ["C", "2i", 0.3806, 0.7689, 0.7051], ["C", "2i", 0.4111, 0.3558, 0.3235], ["H", "2i", 0.0295, 0.5638, 0.6622], ["H", "2i", 0.0331, 0.2924, 0.2036], ["H", "2i", 0.2455, 0.9826, 0.3779], ["H", "2i", 0.2817, 0.8213, 0.6316], ["H", "2i", 0.3222, 0.3817, 0.118], ["H", "2i", 0.3224, 0.8079, 0.801], ["H", "2i", 0.3559, 0.3966, 0.4188], ["H", "2i", 0.443, 0.9064, 0.1332], ["O", "2i", 0.0108, 0.2364, 0.5656], ["O", "2i", 0.1321, 0.4356, 0.8461], ["O", "2i", 0.1572, 0.1592, 0.9455], ["O", "2i", 0.3112, 0.7182, 0.1046]]}}, "notes_on_the_results": {"notes": ["DFT reaches this structure both by itself and after a learned potential has taken the relaxation's first steps. No distortion of lower symmetry was looked for, except any that an order of spins or orbitals brings, so the crystal may be unstable against one.", "Its volume ends 6% smaller than in the measured structure from which it began. The calculation leaves out thermal and zero-point expansion.", "The strongest bonds, judged by their lengths, form separate C₉H₈O₄ groups, and the shortest contact between those is H–O at 2.29 Å. Between atoms other than H it is C–O at 3.03 Å.", "No moments survive from a start with parallel spins.", "The band gap is direct, at the zone-boundary point k = (0.5, 0, 0.5). Here k is in the reciprocal axes of the conventional cell."]}, "run_times": {"relaxation_and_ground_state": ["The learned potential PET-MAD, first guess at the structure, which DFT may not use (42 atoms): 30 s on 4 vCPUs (AMD EPYC).", "r²SCAN+rVV10 single point, 2 runs (42 atoms, 24 k-points, spin-polarised): 13 to 14 s each on 16 vCPUs (Intel Xeon).", "r²SCAN+rVV10 relaxation, 4 runs (42 atoms): from 10 s (24 k-points, 2 steps) to 27 s (24 k-points, 14 steps) on 16 vCPUs (Intel Xeon), summing to 80 s.", "r²SCAN+rVV10 single point with band energies, 2 runs (42 atoms, 24 k-points): 16 s (bands at 46 k-points) and 26 s (bands at 106 k-points) on 16 vCPUs (Intel Xeon).", "Together these used 42 vCPU-minutes."]}}